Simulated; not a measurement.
{"formula": "Sc5Bi3S", "space_group": "P6_3/mcm", "property": "magnetic moments under pressure", "method": {"name": "r²SCAN, from cells of slightly less and more volume with the shape and atoms relaxed, at 0 K", "program": "dft", "known_error": "In our tests of r²SCAN on three strongly magnetic metals, the net moment's fall with pressure was within 12% of the measured one in two of them, but three times too small in YFe₂, and in 29 crystals whose d ln m/d ln V was 1 or more, another meta-GGA found no magnetic order in half, and typically differed by a factor of two in the rest."}, "notes": ["The values leave out spin–orbit coupling."], "caution": "The crystal's structure or ground state is in some doubt; see the notes after the results.", "structure": {"cell": {"a": 8.64, "c": 6.271}, "sites": [["Sc", "4d", "1/3", "2/3", 0], ["Sc", "6g", 0.2447, 0, 0.25], ["Bi", "6g", 0.6021, 0, 0.25], ["S", "2b", 0, 0, 0]], "relaxed_in": "r²SCAN", "starting_structure": "a guess, made by putting other elements into another crystal's structure, and relaxing or resizing it with learned potentials"}, "values": {"log_moment_slope_with_log_volume": 3.94, "hydrostatic_bulk_modulus_GPa": 74.6}, "ground_state": {"method": "r²SCAN", "program": "dft", "energy_above_hull_meV_per_atom": 18, "magnetic_order": "ferromagnetic", "kind_of_order_is_decided_in_this_method": false}, "notes_on_the_results": {"notes": ["With 2% less and more volume (steps of 0.02 in ln V), and the shape and atoms relaxed, in the same magnetic order, the pressure changes by +1.56 and −1.42 GPa, which is a bulk modulus of 74.6 GPa. Each 1% of volume changes a by 0.28% and c by 0.44%.", "The integral of the spin density's size, which is 0.16 μB per atom, changes by −7.37% when squeezed and by +8.40% when stretched, so d ln m/d ln V is 3.94. The net moment changes by −0.085 and +0.095 μB per formula unit.", "The remaining notes are on the crystal's structure and ground state.", "The magnetic order is undecided, since the lowest states are too close to rank with confidence. DFT often gives a metal weak moments that the real one lacks, so this one's may not be real."]}, "run_times": {"this_property": ["r²SCAN relaxation in a fixed cell, 5 runs (18 atoms, 288 k-points, spin-polarised): from 38 s (1 step) to 73 s (4 steps) on 16 vCPUs (AMD EPYC), summing to 4.5 min."]}}